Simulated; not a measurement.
{"formula": "Y6Sb2Te3S", "space_group": "C2/m", "property": "band gap", "method": {"name": "HSE06, without phonons or spin–orbit coupling, but for the values that name the coupling", "program": "dft", "known_error": "In our tests HSE06 closed several narrow gaps, of up to 0.3 eV, and an optical one of 0.75 eV. A zero can also be false where the real crystal has a lower symmetry."}, "notes": ["The calculation keeps the crystal's symmetry, so it could miss a gap that needs orbitals or charges to order, or atoms to pair."], "values": {"band_gap_eV": 0.0, "band_gap_with_spin_orbit_eV": 0.0}, "structure": {"cell": {"a": 18.797, "b": 4.261, "c": 8.612, "beta": 103.99}, "sites": [["Y", "4i", 0.149, 0, 0.5786], ["Y", "4i", 0.167, 0, 0.0764], ["Y", "4i", 0.4998, 0, 0.2859], ["Sb", "4i", 0.334, 0, 0.1693], ["Te", "2a", 0, 0, 0], ["Te", "4i", 0.3292, 0, 0.6633], ["S", "2c", 0, 0, 0.5]], "relaxed_in": "r²SCAN+rVV10", "starting_structure": "a calculated one from the Alexandria database"}, "ground_state": {"method": "r²SCAN+rVV10", "program": "dft", "energy_above_hull_meV_per_atom": 34, "band_gap_eV": 0.0, "band_gap_with_spin_orbit_eV": 0.0, "magnetic_order": "none"}, "notes_on_the_results": {"notes": ["When HSE06 is made self-consistent with spin–orbit coupling, there is still no gap."]}, "run_times": {"this_property": ["HSE06 single point with band energies (12 atoms, 80 k-points, bands at 11 k-points): 32 s on 32 vCPUs (AMD EPYC).", "r²SCAN+SOC single point with band energies (12 atoms, 96 k-points, with a search for the band edges over many further k-points): 35 s on 16 vCPUs (AMD EPYC).", "HSE06+SOC single point with band energies (12 atoms, 80 k-points, bands at 2 k-points): 7.8 min on 16 vCPUs (AMD EPYC).", "r²SCAN single point (12 atoms, 36 k-points): 12 s on 4 vCPUs (AMD EPYC).", "r²SCAN single point (12 atoms, 288 k-points): 13 s on 16 vCPUs (AMD EPYC).", "r²SCAN single point with band energies (12 atoms, 135 k-points, bands at 204 k-points): 19 s on 16 vCPUs (AMD EPYC).", "Together these used 2.7 vCPU-hours."]}}